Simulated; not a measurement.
{"formula": "Sc2Ir5AlB2", "space_group": "P4/mbm", "property": "plasma frequency and Fermi velocity", "method": {"name": "r²SCAN", "program": "The DFT code and BoltzTraP2 26.3.1", "known_error": "In our tests on 28 metals, its plasma frequencies missed the measured ones by 13% in the median and were mostly too high, most of all in the magnets Fe and FeSn, at 1.7 and 2.6 times the measured."}, "notes": ["BoltzTraP2 interpolated the bands from 3575 irreducible k-points. The sums over the Fermi surface are at 300 K, without spin–orbit coupling. The plasma frequency is Drude's, unscreened. All electrons are taken to have one mean free path λ, which isn't calculated. Correlations that make electrons heavier are left out."], "caution": "Some of these results are doubtful; see the notes after them.", "values": {"plasma_frequency_eV": 1.12, "rms_fermi_velocity_1e5_m_per_s": 2.77, "resistivity_times_mean_free_path_1e-16_ohm_m2": 130, "lowest_plasma_frequency_eV": 0.62, "highest_plasma_frequency_eV": 1.73, "resistivity_times_mean_free_path_along_best_axis_1e-16_ohm_m2": 59.7, "resistivity_times_mean_free_path_along_worst_axis_1e-16_ohm_m2": 314}, "structure": {"cell": {"a": 9.396, "c": 3.002}, "sites": [["Sc", "4g", 0.1766, 0.6766, 0], ["Ir", "2c", 0, 0.5, 0.5], ["Ir", "8j", 0.0697, 0.2158, 0.5], ["Al", "2a", 0, 0, 0], ["B", "4g", 0.3753, 0.8753, 0]], "relaxed_in": "r²SCAN", "starting_structure": "a calculated one from the Materials Project"}, "ground_state": {"method": "r²SCAN", "program": "dft", "energy_above_hull_meV_per_atom": 0, "magnetic_order": "none"}, "notes_on_the_results": {"notes": ["The plasma frequency is 0.62 eV in the ab plane and 1.73 along c, with a root mean square of 1.12. On their own k-mesh, these sums have 0.083 states per eV and atom at the Fermi level.", "The resistivity times λ is 314 × 10⁻¹⁶ Ω m² in the ab plane and 59.7 along c, with a harmonic mean of 130.", "In this method it has few carriers, whose number rests on a slight overlap of the bands, so these figures are only rough.", "The remaining notes are on the crystal's structure and ground state.", "The ground state's bands, in r²SCAN, touch or overlap only slightly, and that functional can close a real gap."]}, "run_times": {"this_property": ["r²SCAN single point with band energies, 16 runs (20 atoms, 162 k-points): from 12 s (bands at 45 k-points) to 56 s (bands at 715 k-points) on 16 vCPUs (AMD EPYC), summing to 11 min.", "BoltzTraP2, band interpolation and Boltzmann transport, 5 runs (20 atoms): from 3 s (10 bands, 45 irreducible k-points) to 16 s (12 bands, 1,344 irreducible k-points) on 4 vCPUs (AMD EPYC), summing to 33 s.", "BoltzTraP2, band interpolation and Boltzmann transport (20 atoms, 12 bands, 3,575 irreducible k-points): 59 s on 32 vCPUs (Intel Xeon).", "Together these used 3.5 vCPU-hours."]}}